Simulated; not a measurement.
{"formula": "Zr3IrGa5", "space_group": "P-62m", "property": "electric field gradients and quadrupole couplings", "method": {"name": "r²SCAN", "program": "dft", "known_error": "In our tests on 74 crystals, 83 quadrupole couplings of various elements lay typically 10% from the measured ones, and within 25% four times in five, though small ones can be far off."}, "notes": ["Spin–orbit coupling is left out, which can move the gradients at and beside Ir. In our tests it moved some heavy elements' by next to nothing, and Bi's in Bi₂Se₃ by over half."], "caution": "Some of these results are doubtful; see the notes after them.", "structure": {"cell": {"a": 6.672, "c": 4.045}, "sites": [["Zr", "3f", 0.41, 0, 0], ["Ir", "1a", 0, 0, 0], ["Ga", "2d", "1/3", "2/3", 0.5], ["Ga", "3g", 0.7536, 0, 0.5]], "relaxed_in": "r²SCAN", "starting_structure": "a guess, made by putting other elements into another crystal's structure, and relaxing or resizing it with learned potentials"}, "values": {"sites": null}, "ground_state": {"method": "r²SCAN", "program": "dft", "energy_above_hull_meV_per_atom": 0, "magnetic_order": "none"}, "notes_on_the_results": {"notes": ["The gradients are for atoms at rest. Vzz is the tensor's principal value of largest size, in 10²¹ V/m², and η its asymmetry. C_Q is the size of eQVzz/h, for ¹⁹¹Ir, which has spin 3/2 and Q = +816 mb (Stone, IAEA, INDC(NDS)-0833, 2021). A site's number counts its element's sites in the structure's order. None is given as a value, since a gradient at Ir didn't settle.", "The gradient at Ir didn't settle, since its Vzz of about +0.79 changes by 0.30 on a coarser mesh of k-points.", "Vzz at other sites: Zr +4.04, Ga1 −6.23, Ga2 −6.18.", "At another element's site that isn't called unsure, a coarser mesh of k-points may change the gradient by up to a quarter, or by 0.04 × 10²¹ V/m² where it is small."]}, "run_times": {"this_property": ["r²SCAN single point with electric field gradients (9 atoms, 2,880 k-points, 800 eV cutoff): 72 s on 16 vCPUs (AMD EPYC).", "r²SCAN single point with electric field gradients (9 atoms, 1,600 k-points, 800 eV cutoff): 2.2 min on 4 vCPUs (AMD EPYC).", "Together these used 28 vCPU-minutes."]}}